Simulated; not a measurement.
{"formula": "MoTeO6", "space_group": "R-3", "property": "point defect", "of": {"defect": "Mo on Te's site"}, "method": {"name": "r²SCAN supercell at one k-point, searched from several starting structures in PBEsol, relaxed in VASP, given its energies by single points in our DFT code, corrected for its size, and set against HSE06's band edges", "program": "VASP 6.6.1 for the supercells' structures, with our DFT code for their energies, our DFT code for the band edges and the permittivity, and pydefect 0.10.1 for the correction", "known_error": "This sort of defect wasn't checked systematically, but donors' levels deeper than 0.1 eV were 0.4 eV from measured ones on average, and anion vacancies' 0.6 eV; formation energies were 0.5 eV off for Schottky and Frenkel pairs, nearly all in halides, and a like calculation of neutral oxygen vacancies was 0.8 eV off. All those tests but the oxygen vacancies' had VASP's energies for the supercells, and not our DFT code's. The cells weren't relaxed again in our DFT code, which would usually change the energies only slightly."}, "notes": ["Charges from +4 to −2 were calculated, in a supercell of 64 atoms whose images lie 10.1 Å apart. There, at one mean-value k-point, away from Γ, VASP relaxed 23 defect structures with PBEsol, and then, with r²SCAN, the best at each charge that the defect held. A relaxation stops, often at its first step in the second functional, once it is predicted to gain under 4 meV more in the first or 8 meV in the second, and that gain is counted. One that runs out of steps may have up to 50 meV left. The size correction (after Kumagai and Oba) uses a static permittivity of 50 to 61 by axis.", "Where Mo has a partly filled d or f shell, its levels are less sure, since r²SCAN misplaces such a shell.", "The remaining notes are on the crystal's structure and ground state.", "The gap in r²SCAN is typically 20 to 30% too narrow, by our tests."], "caution": "Some of these results are doubtful; see the notes after them.", "values": {"host_band_gap_eV": 2.87, "stable_charges": null, "transition_levels": [{"charges": "+3/+2", "above_valence_band_eV": null, "below_conduction_band_eV": null}, {"charges": "+2/0", "above_valence_band_eV": null, "below_conduction_band_eV": null}], "formation_energy_with_fermi_level_at_valence_band_top_eV": {"+3": null, "+2": null, "0": -0.08}, "formation_energy_with_fermi_level_in_mid_gap_eV": null, "growth_for_these_energies": {"chemical_potentials_from_elements_at_0_K_eV": {"Mo": -6.94, "Te": -2.39}, "in_equilibrium_with": ["the phases into which the crystal would decompose, in its place", "solid MoO₃ from the Materials Project", "solid TeO₃ from the Materials Project", "solid Te₂O₅ from the Materials Project"]}, "unpaired_electrons": {"+3": null, "+2": 0, "0": 0}}, "structure": {"cell": {"a": 5.05, "c": 13.12}, "sites": [["Mo", "3a", 0, 0, 0], ["Te", "3b", 0, 0, 0.5], ["O", "18f", -0.0002, 0.3927, 0.2506]], "relaxed_in": "r²SCAN", "starting_structure": "a calculated one from the Alexandria database"}, "ground_state": {"method": "r²SCAN", "program": "our DFT code", "energy_above_hull_meV_per_atom": 56, "magnetic_order": "none"}, "notes_on_the_results": {"notes": ["Aligned by the mean electrostatic potential, HSE06's valence-band top lies 0.76 eV below r²SCAN's, and its conduction-band bottom 0.16 eV above r²SCAN's, whose gap is 1.95 eV with the supercell's settings. These values leave out spin–orbit coupling, which hardly changes the ground state's gap. Unless it is said below, a deep level stays put while those edges move, so its depth changes by that edge's shift.", "The formation energies and levels are from single points in our DFT code with r²SCAN, at the same k-point, on the structures that VASP relaxed: the perfect cell's and the defect's at charges of +4, +3, +2, 0 and −2, and also as the trapped hole distorts it. The elements' energies are our DFT code's too, as the chemical potentials are. The structures, the spins, the orbitals that decide which states count and the relaxation that follows a capture are VASP's. So are r²SCAN's own gap and band edges above.", "At a charge of 0, it has 6 O at 1.77 to 2.07 Å, where Te had 6 O at 1.91 Å, and lies 0.3 Å off the site. At a charge of −2, it has 6 O at 1.76 to 2.08 Å, where Te had 6 O at 1.91 Å, and lies 0.3 Å off the site. At a charge of +3, with one unpaired electron and 87% of the atoms' spin on two O, it has 4 O at 1.74 to 2.09 Å, where Te had 6 O at 1.91 Å (of which 2 O are now 2.13 Å away), and lies 0.4 Å off the site, and one O atom has moved 1.1 Å off its site, and two O have formed a bond of 1.36 Å.", "By these energies the crystal can't form from O₂ at 1000 K and 1 bar (−1.10 eV for O), so, of the growths that its competing phases allow, the one that needs the least of that gas is taken, whether or not it is the best. These energies put the crystal 56 meV per atom above its competing phases of other formulas, so it is taken as level with them, which narrows the chemical potentials' range or fixes them.", "The last two electrons at a charge of −2 were also put into the perfect crystal, with their distortion, and relaxed as the defect was. That test has VASP's energies. Their level there is 2.86 eV above the valence-band top. The defect's own level can't be set directly against that, since its size correction puts the whole charge at the guest. With the guest and the pair corrected as two point charges instead, the defect binds each electron 0.02 eV more deeply than the perfect crystal does. The crystal may also hold a deeper pair of another kind, which wasn't sought.", "These further numbers aren't settled. With a calculated band mass of 8.8 free-electron masses, a hydrogen-like model would bind the hole at a charge of −1 by roughly 0.17 eV, though it doesn't hold for so tight an orbit.", "At a charge of −2 the last two electrons are bound hardly more deeply, if at all, than a pair that the perfect crystal holds by itself. So they may well be the host's, and that charge isn't counted. The closed shell at a charge of +2 came out unstable beside a stable open one, from whose structure it wasn't started. So a lower form or spin of it may have been missed, and its energy and levels aren't settled. That charge may be the lowest in mid-gap, so the energy there isn't settled. Whether a charge more negative than 0 is stable isn't known, since that turns on an energy that this method can't give.", "With the Fermi level at the valence-band top, the formation energy is −0.74 eV at a charge of +1. By these runs that charge is never stable.", "With the Fermi level near enough to the valence-band top its energy is below zero, so it would form until it had pushed the Fermi level back. No growth is in equilibrium with so unstable a crystal. Its own atoms' chemical potentials are on average 0.06 eV higher than those that are used, and one element's may be many times that, which would shift the formation energies, but not the levels. When neutral it costs about nothing, so it mixes freely with the host.", "Each charge's spin was chosen at a k-point that splits degenerate levels, and in PBEsol unless another came close there, so a higher one may be the true one. An electron that might trap itself beside it wasn't sought. Only the nearest neighbours are listed, so longer bonds may be left out. In such a compound of Mo, HSE06's gap may be too wide as well as too narrow, and the levels' depths err with it. The edges' error also passes into the formation energies of charged states, and of those with a shallow or localised carrier.", "At one or more charges, the potentials at the distant atoms, on which the correction for the supercell's size is aligned, disagree among themselves. So that correction is unusually uncertain there, and the values that it's likeliest to spoil aren't given.", "With two or more holes, this defect may have a lower structure than the search found, since the atoms around it can then bond or move in more ways than were tried. So the values that this is likeliest to change aren't given, and the others are for the structures that were found."]}, "run_times": {"this_property": ["Our DFT code, r²SCAN single point (8 atoms, 98 k-points): 6 s on 4 vCPUs (Intel Xeon).", "Our DFT code, HSE06 single point with band energies (8 atoms, 98 k-points, bands at 3 k-points): 28 s on 16 vCPUs (Intel Xeon).", "Our DFT code, r²SCAN single point with band energies (8 atoms, 6×6×6 k-mesh, bands at 4 k-points): 7 s on 4 vCPUs (Intel Xeon).", "Our DFT code, r²SCAN DFPT Γ-point phonons, permittivity and Born charges with their ground state (8 atoms, 162 k-points, further k-points of its own for the field's response): 69 s on 16 vCPUs (Intel Xeon).", "pydefect, finite-size charge corrections, 33 runs: 2 to 4 s each on 4 vCPUs, summing to 75 s.", "Our DFT code, r²SCAN single point, 7 runs (64 atoms, 1 k-point): from 17 s (charged cell) to 36 s (spin-polarised, charged cell) on 4 vCPUs (Intel Xeon), summing to 2.5 min.", "Our DFT code, r²SCAN single point with band energies (8 atoms, 6×6×6 k-mesh, bands at 18 k-points): 8 s on 4 vCPUs (Intel Xeon).", "Its runs, timed or not, include those on the perfect crystal, and any on an element, but not those behind its hull of competing phases."]}}